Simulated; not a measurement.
{"formula": "Ge3N4", "space_group": "Fd-3m", "property": "lattice thermal conductivity", "of": {"temperature_K": 600}, "method": {"name": "the phonons' Boltzmann equation with three-phonon, four-phonon and isotope scattering, and wave-like tunnelling between branches, on forces from r²SCAN", "program": "The DFT code, phono3py 4.13 and FourPhonon 1.3, with our own scripts for the force constants", "known_error": "In our test of r²SCAN near 300 K on 44 crystals that are bonded in three dimensions, it lay typically 13% above single crystals' measured values and 50% above polycrystals', and one in ten was off by a factor of 2."}, "notes": ["The conductivity is a mean over directions, for the perfect lattice as it is at 0 K, whether or not that survives to this temperature.", "The force constants were fitted to the forces in 44 randomly displaced supercells, with Born charges found by perturbation theory with r²SCAN.", "The strongest bonds set the cubic forces' share, which says little of a loosely held atom.", "The carriers' medians are weighted by the heat that each mode carries, and that of the free path needn't be the product of the other two. These medians follow whichever modes still carry the heat, so more scattering can raise them.", "Branches are counted from the lowest at each wavevector.", "The phonons' mesh has 729 wavevectors, and a listed mode's share of the heat is that of all its equivalent wavevectors together. The modes nearest Γ also stand for the longer waves that the mesh misses, so their shares, and those of the lowest frequencies, depend on the mesh.", "Tunnelling between branches is in the conductivity, and is left out of the shares of the heat and of the medians. Tunnelling isn't calculated again for any figure in grains, with one isotope or without four-phonon scattering.", "The grains' walls are taken to scatter every phonon.", "Wavevectors q are in the reciprocal axes of the conventional cell.", "The remaining notes are on the crystal's structure and ground state.", "The gap in r²SCAN is typically 20 to 30% too narrow, by our tests."], "caution": "The crystal's structure or ground state is in some doubt; see the notes after the results.", "structure": {"origin_choice": 2, "cell": {"a": 8.215}, "sites": [["Ge", "8a", 0.125, 0.125, 0.125], ["Ge", "16d", 0.5, 0.5, 0.5], ["N", "32e", 0.2581, 0.2581, 0.2581]], "relaxed_in": "r²SCAN", "starting_structure": "a calculated one from the Materials Project"}, "values": {"conductivity_W_per_m_K": 22, "isotopically_pure_conductivity_W_per_m_K": 22, "conductivity_in_100_nm_grains_W_per_m_K": 11, "lattice_thermal_diffusivity_mm2_per_s": 5.8, "isochoric_heat_capacity_MJ_per_m3_K": 3.72, "heat_carriers": {"median_free_path_nm": 95, "median_speed_km_per_s": 5.1, "median_lifetime_ps": 17, "percent_of_heat_capacity_that_carries_half_the_heat": 0.51}, "frequency_below_which_heat_is_carried_cm-1": {"50%": 83, "90%": 246}, "percent_of_heat_by_frequency_cm-1": {"0 to 50": 9, "50 to 100": 42, "100 to 150": 27, "150 to 200": 6, "200 to 250": 5, "250 to 300": 3, "300 to 350": 2, "over 350": 5}, "percent_of_heat_by_branch": {"1": 23, "2": 31, "3": 26, "4": 0, "5": 1, "6": 3, "7 to 42": 14}, "modes_that_carry_the_most_heat": [{"branch": 3, "at": "q = (1/9, 1/9, 1/9)", "equivalent_wavevectors": 8, "frequency_cm-1": 73, "speed_km_per_s": 9.2, "lifetime_ps": 55, "percent_of_heat": 13.2}, {"branch": 1, "at": "q = (1/9, 1/9, 1/9)", "equivalent_wavevectors": 8, "frequency_cm-1": 38, "speed_km_per_s": 4.7, "lifetime_ps": 73, "percent_of_heat": 4.7}, {"branch": 2, "at": "q = (1/9, 1/9, 1/9)", "equivalent_wavevectors": 8, "frequency_cm-1": 38, "speed_km_per_s": 4.7, "lifetime_ps": 73, "percent_of_heat": 4.7}, {"branch": 1, "at": "q = (2/9, 0, 0)", "equivalent_wavevectors": 6, "frequency_cm-1": 54, "speed_km_per_s": 5.7, "lifetime_ps": 69, "percent_of_heat": 4.6}, {"branch": 2, "at": "q = (2/9, 0, 0)", "equivalent_wavevectors": 6, "frequency_cm-1": 54, "speed_km_per_s": 5.7, "lifetime_ps": 69, "percent_of_heat": 4.6}, {"branch": 3, "at": "q = (1/3, 1/9, 1/9)", "equivalent_wavevectors": 24, "frequency_cm-1": 127, "speed_km_per_s": 8.2, "lifetime_ps": 11, "percent_of_heat": 4.5}, {"branch": 2, "at": "q = (2/9, 2/9, 0)", "equivalent_wavevectors": 12, "frequency_cm-1": 76, "speed_km_per_s": 5.7, "lifetime_ps": 40, "percent_of_heat": 4.3}, {"branch": 2, "at": "q = (1/3, 1/9, 1/9)", "equivalent_wavevectors": 24, "frequency_cm-1": 82, "speed_km_per_s": 5.0, "lifetime_ps": 27, "percent_of_heat": 4.2}], "heat_capacity_weighted_anharmonic_linewidth_percent_of_frequency": 1.7, "cubic_forces_at_classical_thermal_displacements_percent_of_harmonic": 16, "four_phonon_percent_of_heat_carrying_phonons_scattering": 5, "tunnelling_percent_of_conductivity": 3}, "ground_state": {"method": "r²SCAN", "program": "dft", "energy_above_hull_meV_per_atom": 108, "magnetic_order": "none"}, "notes_on_the_results": {"notes": ["The conductivity would be 5% higher without four-phonon scattering, and unchanged in the relaxation-time approximation.", "Our own correction for the longest sound waves, which phono3py's mesh samples poorly, gives 17% of the conductivity.", "A separate calculation of its harmonic spectrum, by frozen waves, found no imaginary mode at its own wavevectors.", "The remaining notes are on the crystal's structure and ground state.", "The crystal lies 108 meV per atom above another structure of this formula, one from the Materials Project in space group P31c."]}, "run_times": {"this_property": ["Drawing of randomly displaced supercells: 1 s on 4 vCPUs (AMD EPYC).", "r²SCAN single point, 10 runs (42 atoms): from 12 s (9 k-points) to 20 s (12 k-points) on 4 vCPUs (AMD EPYC), summing to 2.5 min.", "r²SCAN single point, 38 runs: from 7 s (56 atoms, 12 k-points) to 19 s (70 atoms, 9 k-points) on 16 vCPUs, summing to 6.5 min.", "r²SCAN DFPT permittivity and Born charges with their ground state (14 atoms, 5×5×5 k-mesh, 5×5×5 k-mesh for the density and further k-points of its own for the field's response): 10 s on 16 vCPUs (AMD EPYC).", "phono3py and FourPhonon, phonon Boltzmann transport with three-phonon scattering and randomly sampled four-phonon processes, after a fit of force constants to given forces (14 atoms, 729 three-phonon q-points): 78 s on 16 vCPUs (AMD EPYC).", "Together these used 2.3 vCPU-hours."]}}